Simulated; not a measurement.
{"subject": "Diffusion of Ca along the coincidence interface of Cu(111) with Ru(0001)", "series": ["Solutes and the host's own atoms diffusing along the coincidence interface of Cu(111) with Ru(0001), in which the moving element changes", "Diffusion of Ca along interfaces of Cu (fcc), in which the liner or cap changes"], "method": "Plane-wave PAW r²SCAN, at a cutoff of 450 eV, with no spin–orbit coupling, zero-point energy, tunnelling or entropy. The periodic cell has 417 sites and one defect, 15.8 Å from its images. Its size is fixed, as are the atoms at its second interface, 14.7 Å away through the Cu and 8.7 Å on the other side. The perfect crystal's cell has 108 sites, and meshes that are about as dense. A learned potential proposed the defect's forms and the hops between them, some of several atoms at once, from 4.5 Å into the Cu, where heights are negative, to 1.0 Å beyond the interface. The guest wasn't tried on the sites of the Ru or inside that, where it may lie lower. An optimiser of ours then relaxed on r²SCAN's forces the forms that might be lowest, and the forms and saddles of the lowest routes, aiming at 0.03 eV/Å, on 2 k-points and with a Gaussian smearing of 0.25 eV. Those runs had no spin. Hops in which atoms pass from site to site in a ring round the cell were left out. Each relaxed hop was traced from end to end, in steps that move no atom by more than about 1 Å, so a short one may have no points but its ends and its top. No frequencies were calculated. Each energy is a single point on 12 k-points, with a search for lower electronic states, extrapolated from a smearing of 0.15 eV. There the program solves a few k-points and interpolates to the rest, and the search's trials take a coarser mesh. The other methods are such single points on r²SCAN's deciding structures, on 12 k-points, scaled to their own volume of Cu: PBEsol (360 eV, lengths × 0.9964) and RPBE (360 eV, lengths × 1.0269). Lengths, charges and moments are r²SCAN's. A route is a chain of hops that carries Ca on without end, at least partly along the named direction, and its migration barrier is its highest point over that defect's lowest form. A guest and its vacancy or extra atom travel together, within about half the cell's width, so routes on which they part are left out. Each activation energy counts from the lowest state in its own cell, so where the interface binds the mover it can have a higher one than the crystal and still carry more. An activation energy adds the cost of forming that defect from the lowest state of Ca in the same cell, with the host's atoms taken from or given to the perfect crystal.", "known_errors": "In random cases without a gap, a second search, twice as hard and on another potential, changed the easiest direction's value by 0.03 eV on average (2% of the mean value), and by over 0.1 eV in 4 of 32, and the other direction's by 0.02 eV on average (1% of the mean value), and by over 0.1 eV in 3 of 32. In tests, mostly of metals' grain boundaries, a new search in a cell of about twice the area changed the easiest direction's value by 0.15 eV on average (8% of the mean value), and by over 0.1 eV in 7 of 12, and the other direction's by 0.13 eV on average (6% of the mean value), and by over 0.1 eV in 3 of 11. One ordered boundary or interface at 0 K isn't a real one, which is more disordered and has many routes.", "lab_check": "This sort missed its lab check, of activation energies along wires' interfaces. Differences between liners or caps were off by 0.39 eV, or 128% of their measured size. Real liners and caps are often amorphous, and ours are crystals.", "clean_interface": {"method": "r²SCAN", "surface_cells_of_wire_and_partner": [13, 12], "angle_between_their_shortest_lattice_vectors_deg": 16.1, "wire_strain_percent": 0, "partner_principal_strains_percent": [-2.7, -2.7], "wire_thickness_A": 14.7, "partner_thickness_A": 8.7, "wire_atoms_in_a_full_layer": 13, "wire_atoms_added_at_the_interface": 0, "wires_outer_layers": [{"atoms": 13, "spacing_from_the_partners_first_layer_A": 2.29}], "pairs_across_the_interface": {"Cu-Ru": {"shortest_A": 2.47, "within_3.34_A": {"pairs_per_nm2": 58.4, "mean_A": 2.85}}}, "work_of_separation_J_m2": 3.27, "work_of_parting_one_layer_within_the_wire_J_m2": 3.22, "found_by": "learned potentials' searches over translations and the number of the wire's atoms, with the lowest forms relaxed in r²SCAN. The orientation and termination were chosen, and the interface was kept sharp."}, "doubts": ["This cell has three times the area of our usual one for this interface, in which a defect can join its own image, so other movers' values in that one aren't strictly comparable."], "in_the_perfect_crystal": [{"defect": "Ca on a site", "searched": {"PET-MAD": {"starts": 5, "forms": 1}, "r²SCAN": {"forms": 1}}, "forms": [{"form": "A", "Ca": {"neighbours_A": {"Cu": [2.67, 2.67, 2.67, 2.67, 2.67, 2.67, 2.67, 2.67, 2.67, 2.67, 2.67, 2.67]}, "next_atom_beyond_those_A": 3.55, "Voronoi_volume_A3": 13.4, "from_the_nearest_Cu_site_A": 0.0, "Bader_charge_e": 1.2}, "over_the_lowest_form_eV": {"r²SCAN": 0.0}}], "lowest_form_over_the_lowest_state_of_Ca_here_eV": {"r²SCAN": 0.0, "PBEsol": 0.0, "RPBE": 0.0}}, {"defect": "Ca in place of Cu, with one Cu vacancy", "searched": {"PET-MAD": {"starts": 20, "forms": 6, "paths": 11}, "r²SCAN": {"forms": 2, "paths": 1}}, "forms": [{"form": "A", "Ca": {"neighbours_A": {"Cu": [2.53, 2.53, 2.53, 2.53, 2.85, 2.85, 2.86, 2.87]}, "next_atom_beyond_those_A": 3.28, "Voronoi_volume_A3": 16.3, "from_the_nearest_Cu_site_A": 1.24, "Bader_charge_e": 1.28}, "emptiest_Cu_site_before_it_was_emptied": {"neighbours_A": {"Cu": [2.53, 2.53, 2.53, 2.53, 2.53, 2.53, 2.53, 2.53, 2.53, 2.53, 2.53, 2.53]}, "next_atom_beyond_those_A": 3.58, "Voronoi_volume_A3": 11.4}, "nearest_atom_to_that_site_now_A": 1.29, "Ca_to_that_A": 1.29, "over_the_lowest_form_eV": {"r²SCAN": 0.0}}, {"form": "B", "Ca": {"neighbours_A": {"Cu": [2.66, 2.66, 2.66, 2.67, 2.67, 2.67, 2.67, 2.68, 2.68, 2.68, 2.68, 2.68]}, "next_atom_beyond_those_A": 3.53, "Voronoi_volume_A3": 13.5, "from_the_nearest_Cu_site_A": 0.03, "Bader_charge_e": 1.2}, "emptiest_Cu_site_before_it_was_emptied": {"neighbours_A": {"Cu": [2.53, 2.53, 2.53, 2.53, 2.53, 2.53, 2.53, 2.53, 2.53, 2.53, 2.53, 2.53]}, "next_atom_beyond_those_A": 3.58, "Voronoi_volume_A3": 11.4}, "nearest_atom_to_that_site_now_A": 2.38, "Ca_to_that_A": 4.35, "over_the_lowest_form_eV": {"r²SCAN": 0.7}}], "lowest_form_over_the_lowest_state_of_Ca_here_eV": {"r²SCAN": 0.42, "PBEsol": 0.54, "RPBE": 0.36}, "main_hops": [{"hop": 1, "between_forms": ["A", "B"], "atoms_that_move_A": [["Cu", 2.35], ["Ca", 1.22]], "Ca_at_the_top": {"neighbours_A": {"Cu": [2.6, 2.61, 2.61, 2.64, 2.68, 2.69, 2.77, 2.78, 2.78, 2.79, 2.86, 2.87]}, "next_atom_beyond_those_A": 3.29, "Voronoi_volume_A3": 14.2, "Bader_charge_e": 1.23}, "top_over_its_two_ends_eV": {"r²SCAN": [0.94, 0.23]}, "top_over_the_lowest_form_eV": {"r²SCAN": 0.94}}], "lowest_route_in_any_direction": {"hops_in_a_repeat": 4, "repeat_A": 2.53, "highest_hop": 1, "migration_barrier_eV": {"r²SCAN": 0.94, "PBEsol": 0.93, "RPBE": 0.79}}}, {"defect": "Ca as an interstitial, or on a site beside an interstitial Cu atom", "not_calculated": "The learned potential put this defect's forms, and any routes that it found, over 1 eV above another's."}], "at_the_interface": [{"defect": "Ca on a site", "searched": {"PET-MAD": {"starts": 26, "forms": 10}, "r²SCAN": {"forms": 1}}, "forms": [{"form": "A", "Ca": {"height_A": -1.14, "neighbours_A": {"Ru": [2.51], "Cu": [2.67, 2.7, 2.7, 2.71, 2.71, 2.72, 2.73, 2.74, 2.75]}, "next_atom_beyond_those_A": 3.23, "Voronoi_volume_A3": 14.8, "from_the_nearest_Cu_site_A": 0.19, "Bader_charge_e": 1.2}, "over_the_lowest_form_eV": {"r²SCAN": 0.0}}], "lowest_form_over_the_lowest_state_of_Ca_here_eV": {"r²SCAN": 0.0, "PBEsol": 0.0, "RPBE": 0.0}}, {"defect": "Ca in place of Cu, with one Cu vacancy", "searched": {"PET-MAD": {"starts": 280, "forms": 172, "paths": 227}, "r²SCAN": {"forms": 11, "paths": 12, "further_tops_looked_at": 1}}, "forms": [{"form": "A", "Ca": {"height_A": -1.19, "neighbours_A": {"Cu": [2.52, 2.64, 2.66, 2.87, 2.9], "Ru": [2.73, 2.79, 3.19]}, "next_atom_beyond_those_A": 3.24, "Voronoi_volume_A3": 17.3, "from_the_nearest_Cu_site_A": 1.11, "Bader_charge_e": 1.28}, "emptiest_Cu_site_before_it_was_emptied": {"height_A": -1.24, "neighbours_A": {"Cu": [2.44, 2.46, 2.49, 2.51, 2.51, 2.51, 2.53, 2.59, 2.6], "Ru": [2.47]}, "next_atom_beyond_those_A": 3.17, "Voronoi_volume_A3": 12.2}, "nearest_atom_to_that_site_now_A": 1.41, "Ca_to_that_A": 1.41, "over_the_lowest_form_eV": {"r²SCAN": 0.0}}, {"form": "B", "Ca": {"height_A": -1.19, "neighbours_A": {"Cu": [2.53, 2.64, 2.65, 2.85, 2.88, 3.2, 3.2], "Ru": [2.73, 2.82, 3.05]}, "next_atom_beyond_those_A": 3.23, "Voronoi_volume_A3": 17.2, "from_the_nearest_Cu_site_A": 0.95, "Bader_charge_e": 1.28}, "emptiest_Cu_site_before_it_was_emptied": {"height_A": -1.15, "neighbours_A": {"Cu": [2.44, 2.46, 2.47, 2.48, 2.52, 2.6, 2.6, 2.61, 2.63], "Ru": [2.51, 2.84, 3.04]}, "next_atom_beyond_those_A": 3.45, "Voronoi_volume_A3": 12.2}, "nearest_atom_to_that_site_now_A": 1.52, "Ca_to_that_A": 1.52, "over_the_lowest_form_eV": {"r²SCAN": 0.08}}, {"form": "C", "Ca": {"height_A": -1.18, "neighbours_A": {"Cu": [2.54, 2.55, 2.59, 2.74, 2.91, 2.99, 3.14, 3.15], "Ru": [2.7, 2.86, 3.09]}, "next_atom_beyond_those_A": 3.27, "Voronoi_volume_A3": 16.8, "from_the_nearest_Cu_site_A": 1.13, "Bader_charge_e": 1.26}, "emptiest_Cu_site_before_it_was_emptied": {"height_A": -1.1, "neighbours_A": {"Cu": [2.41, 2.49, 2.53, 2.54, 2.57, 2.57, 2.57, 2.58, 2.61], "Ru": [2.56, 2.76, 2.87]}, "next_atom_beyond_those_A": 3.53, "Voronoi_volume_A3": 12.2}, "nearest_atom_to_that_site_now_A": 1.49, "Ca_to_that_A": 1.49, "over_the_lowest_form_eV": {"r²SCAN": 0.86}}, {"form": "D", "Ca": {"height_A": -1.16, "neighbours_A": {"Cu": [2.6, 2.65, 2.69, 2.69, 2.71, 2.73, 2.79, 2.79, 2.8], "Ru": [2.68, 2.94, 2.95]}, "next_atom_beyond_those_A": 3.44, "Voronoi_volume_A3": 14.6, "from_the_nearest_Cu_site_A": 0.15, "Bader_charge_e": 1.21}, "emptiest_Cu_site_before_it_was_emptied": {"height_A": -1.12, "neighbours_A": {"Cu": [2.41, 2.44, 2.5, 2.53, 2.55, 2.57, 2.59, 2.6, 2.63], "Ru": [2.56, 2.68]}, "next_atom_beyond_those_A": 3.18, "Voronoi_volume_A3": 12.2}, "nearest_atom_to_that_site_now_A": 2.03, "Ca_to_that_A": 4.21, "over_the_lowest_form_eV": {"r²SCAN": 1.28}}], "lowest_form_over_the_lowest_state_of_Ca_here_eV": {"r²SCAN": 0.09, "PBEsol": 0.2, "RPBE": 0.06}, "main_hops": [{"hop": 1, "between_forms": ["C", "D"], "atoms_that_move_A": [["Cu", 2.48], ["Ca", 1.36], ["Cu", 0.81]], "Ca_at_the_top": {"height_A": -1.17, "neighbours_A": {"Cu": [2.61, 2.64, 2.65, 2.66, 2.68, 2.84, 2.85, 2.99, 3.04, 3.22], "Ru": [2.62, 2.96, 3.2]}, "next_atom_beyond_those_A": 3.37, "Voronoi_volume_A3": 15.3, "Bader_charge_e": 1.23}, "top_over_its_two_ends_eV": {"r²SCAN": [0.61, 0.19]}, "top_over_the_lowest_form_eV": {"r²SCAN": 1.47}}, {"hop": 2, "between_forms": ["B", "one that isn't listed"], "atoms_that_move_A": [["Cu", 2.44], ["Ca", 1.17]], "Ca_at_the_top": {"height_A": -1.12, "neighbours_A": {"Ru": [2.5], "Cu": [2.67, 2.68, 2.7, 2.7, 2.73, 2.76, 2.77, 2.78, 2.79]}, "next_atom_beyond_those_A": 3.11, "Voronoi_volume_A3": 15.0, "Bader_charge_e": 1.21}, "top_over_the_lowest_form_eV": {"r²SCAN": 1.52}}], "lowest_route_along_[-101]": {"hops_in_a_repeat": 21, "repeat_A": {"[-101]": 2.53, "[1-21]": 8.76}, "highest_hop": 2, "migration_barrier_eV": {"r²SCAN": 1.52, "PBEsol": 1.52, "RPBE": 1.36}}, "lowest_route_along_[1-21]": {"hops_in_a_repeat": 21, "repeat_A": {"[-101]": 2.53, "[1-21]": 8.76}, "highest_hop": 2, "migration_barrier_eV": {"r²SCAN": 1.52, "PBEsol": 1.52, "RPBE": 1.36}}}, {"defect": "Ca as an interstitial, or on a site beside an interstitial Cu atom", "not_calculated": "The learned potential put this defect's forms, and any routes that it found, over 1 eV above another's."}], "result": {"in the perfect crystal": {"carried_in_r²SCAN_by": "Ca in place of Cu, with one Cu vacancy", "activation_energy_eV": {"r²SCAN": 1.35, "PBEsol": 1.47, "RPBE": 1.15}}, "along [-101]": {"carried_in_r²SCAN_by": "Ca in place of Cu, with one Cu vacancy", "activation_energy_eV": {"r²SCAN": 1.61, "PBEsol": 1.72, "RPBE": 1.42}}, "along [1-21]": {"carried_in_r²SCAN_by": "Ca in place of Cu, with one Cu vacancy", "activation_energy_eV": {"r²SCAN": 1.61, "PBEsol": 1.72, "RPBE": 1.42}}, "segregation_energy_eV_negative_if_bound": {"r²SCAN": -0.63, "PBEsol": -0.56, "RPBE": -0.59}, "easiest_top_over_the_lowest_state_in_the_perfect_crystal_eV": {"r²SCAN": 0.99, "PBEsol": 1.15, "RPBE": 0.83}, "easiest_direction_less_the_perfect_crystal_eV": {"r²SCAN": 0.26, "PBEsol": 0.24, "RPBE": 0.26}, "agreement": "The methods agree on the sign. In r²SCAN, PBEsol and RPBE the activation energy is higher along the interface. They span 0.02 eV, or 8% of the largest.", "with_the_segregation_energy_counted": {"about": "That difference plus the segregation energy is the change in the activation energy of the flux of Ca, while it's dilute and in equilibrium with the perfect crystal. A strongly bound one soon fills its sites, and then gains less.", "easiest_direction_less_the_perfect_crystal_eV": {"r²SCAN": -0.37, "PBEsol": -0.32, "RPBE": -0.32}, "agreement": "The methods agree on the sign. In r²SCAN, PBEsol and RPBE that flux has a lower activation energy along the interface. They span 0.05 eV, or 14% of the largest."}, "log10_rates": {"about": "The common logarithm of (kT/h) exp(−E/kT), per second, with that activation energy as E. The prefactor is assumed, and entropies and correlation are left out, so it may be off by a few powers of ten.", "at_100_C": {"easiest direction": {"r²SCAN": -8.9, "PBEsol": -10.3, "RPBE": -6.3, "spread": 4.0}, "perfect crystal": {"r²SCAN": -5.3, "PBEsol": -7.0, "RPBE": -2.6, "spread": 4.4}}, "at_400_C": {"easiest direction": {"r²SCAN": 1.1, "PBEsol": 0.3, "RPBE": 2.5, "spread": 2.2}, "perfect crystal": {"r²SCAN": 3.0, "PBEsol": 2.1, "RPBE": 4.5, "spread": 2.4}}}}, "structures": {"of": "Ca in place of Cu, with one Cu vacancy, at the interface, relaxed in r²SCAN", "cell_A": [[-3.7923, 15.3264, 0.0], [-11.3769, -10.9474, 0.0], [0.0, 0.0, 23.3596]], "interface_at_z_A": 11.68, "symbols": "Ru Ru Ru Ru Ru Ru Ru Ru Ru Ru Ru Ru Ru Ru Ru Ru Ru Ru Ru Ru Ru Ru Ru Ru Ru Ru Ru Ru Ru Ru Ru Ru Ru Ru Ru Ru Cu Cu Cu Cu Cu Cu Cu Cu Cu Cu Cu Cu Cu Cu Cu Cu Cu Cu Cu Cu Cu Cu Cu Cu Cu Cu Cu Cu Cu Cu Cu Cu Cu Cu Cu Cu Cu Cu Cu Ru Ru Ru Ru Ru Ru Ru Ru Ru Ru Ru Ru Ru Ru Ru Ru Ru Ru Ru Ru Ru Ru Ru Ru Ru Ru Ru Ru Ru Ru Ru Ru Ru Ru Ru Ru Ru Ru Ru Ru Ru Ru Ru Ru Ru Ru Ru Ru Ru Ru Ru Ru Ru Ru Ru Ru Ru Ru Ru Ru Ru Ru Ru Ru Ru Ru Ru Ru Ru Ru Ru Ru Ru Ru Ru Ru Ru Ru Ru Ru Ru Ru Ru Ru Ru Ru Ru Ru Ru Ru Ru Ru Ru Ru Ru Ru Ru Ru Ru Ru Ru Ru Ru Ru Ru Ru Ru Ru Cu Cu Cu Cu Cu Cu Cu Cu Cu Cu Cu Cu Cu Cu Cu Cu Cu Cu Cu Cu Cu Cu Cu Cu Cu Cu Cu Cu Cu Cu Cu Cu Cu Cu Cu Cu Cu Cu Cu Cu Cu Cu Cu Cu Cu Cu Cu Cu Cu Cu Cu Cu Cu Cu Cu Cu Cu Cu Cu Cu Cu Cu Cu Cu Cu Cu Cu Cu Cu Cu Cu Cu Cu Cu Cu Cu Cu Cu Cu Cu Cu Cu Cu Cu Cu Cu Cu Cu Cu Cu Cu Cu Cu Cu Cu Cu Cu Cu Cu Cu Cu Cu Cu Cu Cu Cu Cu Cu Cu Cu Cu Cu Cu Cu Cu Cu Cu Cu Cu Cu Cu Cu Cu Cu Cu Cu Cu Cu Cu Cu Cu Cu Cu Cu Cu Cu Cu Cu Cu Cu Cu Cu Cu Cu Cu Cu Cu Cu Cu Cu Cu Cu Cu Cu Cu Cu Cu Cu Cu Cu Cu Cu Cu Cu Cu Cu Cu Cu Cu Cu Cu Cu Cu Cu Cu Cu Cu Cu Cu Cu Cu Cu Cu Cu Cu Cu Cu Cu Cu Cu Cu Cu Cu Cu Cu Cu Cu Cu Cu Cu Cu Cu Cu Cu Cu Cu Cu Cu Cu Cu Cu Cu Cu Cu Cu Cu Cu Cu Cu Cu Cu Cu Cu Cu Cu Cu Cu Cu Cu Cu Cu Cu Ca", "lowest_form_A": [[-15.15, 4.38, 19.22], [-3.14, 3.22, 19.2], [-2.56, 0.69, 19.21], [-8.22, 4.76, 19.21], [-5.67, 4.04, 19.2], [-5.11, 1.44, 19.2], [-10.78, 5.44, 19.21], [-7.6, 2.21, 19.21], [-6.98, -0.37, 19.22], [-12.61, 3.62, 19.21], [-10.09, 2.89, 19.21], [-9.49, 0.32, 19.22], [-6.3, 6.56, 19.22], [5.71, 5.42, 19.2], [6.29, 2.88, 19.21], [0.62, 6.95, 19.21], [3.18, 6.23, 19.2], [3.74, 3.63, 19.2], [-1.93, 7.63, 19.21], [1.25, 4.4, 19.21], [1.86, 1.82, 19.22], [-3.76, 5.81, 19.21], [-1.25, 5.08, 19.21], [-0.64, 2.51, 19.22], [-12.62, 13.13, 19.22], [-0.62, 11.98, 19.2], [-0.04, 9.44, 19.21], [-5.7, 13.52, 19.21], [-3.14, 12.8, 19.2], [-2.58, 10.2, 19.2], [-8.25, 14.2, 19.21], [-5.07, 10.97, 19.21], [-4.46, 8.39, 19.22], [-10.09, 12.38, 19.21], [-7.57, 11.64, 19.21], [-6.96, 9.08, 19.22], [-2.05, 1.56, 21.5], [-12.31, 1.55, 21.6], [-13.63, 3.63, 21.5], [-8.44, -0.75, 21.44], [-9.72, 1.51, 21.48], [-11.02, 3.68, 21.46], [-5.84, -0.76, 21.48], [-7.1, 1.33, 21.5], [-8.45, 3.56, 21.46], [-3.31, -0.72, 21.46], [-4.51, 1.46, 21.6], [-5.96, 3.51, 21.6], [-7.22, 5.77, 21.48], [6.8, 3.75, 21.5], [-3.46, 3.74, 21.6], [-4.78, 5.82, 21.5], [0.41, 1.44, 21.44], [-0.87, 3.7, 21.48], [-2.17, 5.87, 21.46], [3.01, 1.43, 21.48], [1.75, 3.52, 21.5], [0.4, 5.75, 21.46], [5.54, 1.46, 21.46], [4.34, 3.64, 21.6], [2.89, 5.7, 21.6], [1.63, 7.96, 21.48], [0.48, 10.32, 21.5], [-9.78, 10.31, 21.6], [-11.1, 12.38, 21.5], [-5.91, 8.01, 21.44], [-7.19, 10.26, 21.48], [-8.49, 12.44, 21.46], [-3.31, 8.0, 21.48], [-4.57, 10.09, 21.5], [-5.92, 12.32, 21.46], [-0.78, 8.03, 21.46], [-1.98, 10.21, 21.6], [-3.43, 12.26, 21.6], [-4.69, 14.53, 21.48], [-1.04, 1.06, 12.81], [-4.24, 4.38, 12.84], [-3.56, 1.82, 12.83], [-9.23, 5.79, 12.85], [-6.73, 5.07, 12.84], [-6.11, 2.5, 12.83], [-5.45, 0.0, 12.83], [-8.59, 3.24, 12.89], [-8.03, 0.69, 12.81], [-7.37, -1.82, 12.83], [-11.22, 4.02, 12.86], [-10.56, 1.47, 12.83], [-6.32, 6.54, 14.96], [-3.17, 3.26, 14.96], [-2.53, 0.71, 14.94], [-8.2, 4.72, 14.95], [-5.68, 3.98, 14.96], [-5.05, 1.44, 14.97], [-10.75, 5.46, 14.92], [-7.58, 2.16, 14.96], [-6.95, -0.38, 14.95], [-12.65, 3.62, 14.95], [-10.12, 2.9, 14.92], [-9.49, 0.35, 14.94], [-1.06, 1.07, 17.1], [-4.21, 4.36, 17.12], [-3.59, 1.8, 17.12], [-9.28, 5.81, 17.08], [-6.74, 5.09, 17.1], [-6.12, 2.54, 17.12], [-5.48, -0.02, 17.1], [-8.65, 3.27, 17.09], [-8.01, 0.71, 17.1], [-13.7, 4.73, 17.1], [-11.16, 4.0, 17.08], [-10.54, 1.44, 17.1], [7.8, 3.23, 12.82], [4.6, 6.56, 12.84], [5.29, 3.99, 12.81], [-0.37, 8.02, 12.83], [2.12, 7.26, 12.84], [2.73, 4.7, 12.83], [3.41, 2.19, 12.81], [0.2, 5.42, 12.84], [0.82, 2.88, 12.82], [1.47, 0.37, 12.8], [-2.33, 6.23, 12.84], [-1.73, 3.64, 12.83], [2.53, 8.74, 14.94], [5.68, 5.45, 14.95], [6.32, 2.9, 14.96], [0.63, 6.91, 14.92], [3.16, 6.18, 14.96], [3.79, 3.64, 14.96], [-1.89, 7.66, 14.92], [1.26, 4.36, 14.94], [1.89, 1.81, 14.93], [-3.79, 5.82, 14.94], [-1.27, 5.09, 14.92], [-0.64, 2.53, 14.94], [7.79, 3.26, 17.1], [4.64, 6.55, 17.12], [5.26, 3.99, 17.11], [-0.43, 8.0, 17.08], [2.1, 7.28, 17.1], [2.73, 4.73, 17.12], [3.36, 2.17, 17.1], [0.2, 5.46, 17.08], [0.83, 2.9, 17.1], [-4.84, 6.92, 17.1], [-2.31, 6.19, 17.08], [-1.69, 3.63, 17.1], [1.49, 9.84, 12.8], [-1.71, 13.14, 12.82], [-1.03, 10.59, 12.83], [-6.7, 14.57, 12.83], [-4.21, 13.81, 12.82], [-3.59, 11.27, 12.83], [-2.92, 8.76, 12.82], [-6.14, 11.97, 12.83], [-5.5, 9.45, 12.81], [-4.84, 6.94, 12.82], [-8.66, 12.78, 12.84], [-8.04, 10.19, 12.82], [-3.79, 15.3, 14.94], [-0.64, 12.03, 14.96], [-0.0, 9.48, 14.94], [-5.69, 13.47, 14.92], [-3.16, 12.75, 14.96], [-2.53, 10.21, 14.96], [-8.22, 14.22, 14.92], [-5.06, 10.92, 14.94], [-4.42, 8.38, 14.94], [-10.12, 12.38, 14.94], [-7.6, 11.65, 14.92], [-6.96, 9.1, 14.94], [1.47, 9.83, 17.1], [-1.68, 13.12, 17.12], [-1.06, 10.56, 17.12], [-6.75, 14.57, 17.08], [-4.22, 13.85, 17.1], [-3.59, 11.3, 17.12], [-2.96, 8.74, 17.1], [-6.12, 12.03, 17.08], [-5.49, 9.47, 17.1], [-11.16, 13.48, 17.1], [-8.63, 12.75, 17.08], [-8.01, 10.2, 17.1], [-0.85, 0.7, 0.18], [-10.98, 0.73, 0.22], [-12.26, 2.95, 0.23], [-7.18, -1.46, 0.18], [-8.47, 0.7, 0.17], [-9.74, 2.91, 0.18], [-10.95, 5.11, 0.18], [-5.9, 0.71, 0.23], [-7.21, 2.86, 0.23], [-8.44, 5.06, 0.18], [-3.34, 0.7, 0.24], [-4.66, 2.9, 0.28], [-5.93, 5.08, 0.22], [-14.77, 4.37, 2.26], [-9.73, -0.04, 2.25], [-11.0, 2.17, 2.26], [-12.25, 4.39, 2.25], [-7.2, -0.01, 2.26], [-8.48, 2.16, 2.26], [-9.72, 4.36, 2.24], [-4.66, -0.01, 2.28], [-5.94, 2.17, 2.3], [-7.19, 4.35, 2.27], [-2.12, -0.03, 2.28], [-3.4, 2.17, 2.3], [-4.67, 4.38, 2.3], [-11.0, 3.63, 4.29], [-5.95, -0.74, 4.34], [-7.22, 1.44, 4.34], [-8.47, 3.63, 4.3], [-3.42, -0.75, 4.33], [-4.69, 1.44, 4.36], [-5.94, 3.64, 4.36], [-7.17, 5.84, 4.3], [-2.15, 1.43, 4.34], [-12.26, 1.44, 4.34], [-13.52, 3.65, 4.34], [-8.47, -0.76, 4.32], [-9.74, 1.42, 4.31], [-9.75, 2.87, 6.31], [-11.08, 5.14, 6.26], [-5.98, 0.72, 6.41], [-7.23, 2.92, 6.41], [-8.41, 5.13, 6.28], [-3.44, 0.7, 6.41], [-4.7, 2.9, 6.43], [-5.93, 5.11, 6.42], [-0.89, 0.7, 6.41], [-11.02, 0.67, 6.38], [-12.25, 2.91, 6.39], [-7.23, -1.48, 6.42], [-8.5, 0.68, 6.38], [-8.51, 2.14, 8.42], [-9.76, 4.47, 8.08], [-4.76, -0.0, 8.45], [-6.01, 2.2, 8.5], [-7.29, 4.38, 8.48], [-2.17, -0.01, 8.46], [-3.47, 2.14, 8.49], [-4.73, 4.34, 8.51], [-14.75, 4.38, 8.51], [-9.77, -0.11, 8.44], [-10.99, 2.12, 8.43], [-12.23, 4.36, 8.44], [-7.26, -0.02, 8.51], [-7.41, 5.93, 10.57], [-12.14, 1.41, 10.58], [-9.66, 1.08, 10.52], [-13.39, 3.59, 10.55], [-6.0, -0.85, 10.54], [-3.55, -0.69, 10.45], [-7.26, 1.52, 10.55], [-4.82, 1.45, 10.59], [-6.12, 3.71, 10.58], [-2.22, 1.47, 10.56], [-8.43, -0.89, 10.59], [8.01, 2.89, 0.17], [-2.14, 2.92, 0.22], [-3.41, 5.14, 0.24], [1.67, 0.74, 0.17], [0.37, 2.89, 0.17], [-0.89, 5.1, 0.19], [-2.1, 7.3, 0.19], [2.95, 2.9, 0.22], [1.63, 5.05, 0.23], [0.41, 7.25, 0.19], [5.51, 2.89, 0.23], [4.2, 5.09, 0.28], [2.92, 7.26, 0.22], [-5.91, 6.56, 2.25], [-0.89, 2.16, 2.26], [-2.15, 4.37, 2.28], [-3.4, 6.58, 2.27], [1.63, 2.18, 2.24], [0.36, 4.35, 2.26], [-0.88, 6.55, 2.26], [4.19, 2.18, 2.26], [2.91, 4.36, 2.29], [1.65, 6.54, 2.27], [6.74, 2.16, 2.26], [5.45, 4.36, 2.3], [4.18, 6.56, 2.3], [-2.16, 5.82, 4.33], [2.88, 1.47, 4.28], [1.62, 3.64, 4.32], [0.36, 5.82, 4.32], [5.44, 1.45, 4.29], [4.16, 3.63, 4.34], [2.91, 5.81, 4.34], [1.65, 7.99, 4.33], [6.71, 3.62, 4.34], [-3.42, 3.63, 4.36], [-4.67, 5.84, 4.35], [0.36, 1.44, 4.32], [-0.91, 3.62, 4.33], [-0.92, 5.08, 6.37], [-2.19, 7.29, 6.38], [2.86, 2.93, 6.38], [1.61, 5.1, 6.38], [0.35, 7.27, 6.38], [5.42, 2.9, 6.39], [4.16, 5.08, 6.41], [2.91, 7.27, 6.4], [7.97, 2.92, 6.41], [-2.17, 2.87, 6.4], [-3.44, 5.08, 6.41], [1.62, 0.73, 6.4], [0.34, 2.9, 6.4], [0.34, 4.37, 8.43], [-0.97, 6.53, 8.39], [4.1, 2.2, 8.43], [2.85, 4.4, 8.46], [1.61, 6.57, 8.43], [6.66, 2.2, 8.45], [5.4, 4.35, 8.5], [4.16, 6.53, 8.49], [-5.99, 6.55, 8.52], [-0.91, 2.14, 8.49], [-2.19, 4.29, 8.44], [-3.48, 6.53, 8.46], [1.61, 2.19, 8.49], [1.49, 8.08, 10.54], [-3.44, 3.55, 10.57], [-0.81, 3.63, 10.51], [-4.79, 5.73, 10.58], [2.87, 1.4, 10.51], [-2.21, 5.67, 10.43], [5.28, 2.0, 10.52], [1.61, 3.74, 10.55], [3.99, 3.9, 10.58], [0.3, 5.93, 10.42], [6.75, 3.86, 10.57], [2.81, 5.98, 10.58], [0.4, 1.46, 10.59], [1.68, 9.45, 0.18], [-8.45, 9.49, 0.22], [-9.73, 11.71, 0.24], [-4.65, 7.31, 0.17], [-5.94, 9.46, 0.18], [-7.21, 11.67, 0.19], [-8.43, 13.87, 0.2], [-3.37, 9.47, 0.22], [-4.69, 11.62, 0.23], [-5.91, 13.82, 0.19], [-0.81, 9.46, 0.24], [-2.12, 11.66, 0.28], [-3.4, 13.84, 0.22], [-12.24, 13.11, 2.26], [-7.2, 8.74, 2.26], [-8.47, 10.94, 2.28], [-9.72, 13.14, 2.27], [-4.67, 8.76, 2.26], [-5.95, 10.92, 2.27], [-7.2, 13.12, 2.26], [-2.13, 8.75, 2.28], [-3.41, 10.93, 2.29], [-4.66, 13.11, 2.28], [0.41, 8.72, 2.27], [-0.87, 10.92, 2.3], [-2.14, 13.13, 2.29], [-8.48, 12.39, 4.33], [-3.42, 8.03, 4.34], [-4.69, 10.21, 4.34], [-5.94, 12.39, 4.33], [-0.89, 8.01, 4.33], [-2.15, 10.21, 4.35], [-3.41, 12.4, 4.35], [-4.66, 14.58, 4.34], [0.38, 10.18, 4.33], [-9.74, 10.2, 4.35], [-11.0, 12.39, 4.34], [-5.94, 8.02, 4.33], [-7.22, 10.2, 4.33], [-7.22, 11.66, 6.38], [-8.5, 13.85, 6.38], [-3.45, 9.49, 6.41], [-4.68, 11.68, 6.39], [-5.94, 13.85, 6.38], [-0.92, 9.46, 6.4], [-2.15, 11.67, 6.42], [-3.39, 13.86, 6.41], [1.63, 9.43, 6.4], [-8.49, 9.45, 6.41], [-9.74, 11.65, 6.4], [-4.7, 7.3, 6.42], [-5.96, 9.49, 6.4], [-5.92, 10.99, 8.44], [-7.21, 13.15, 8.4], [-2.24, 8.75, 8.45], [-3.42, 10.98, 8.48], [-4.63, 13.18, 8.44], [0.3, 8.7, 8.45], [-0.92, 10.91, 8.49], [-2.1, 13.13, 8.49], [-12.28, 13.08, 8.49], [-7.2, 8.76, 8.48], [-8.46, 10.91, 8.44], [-9.76, 13.1, 8.46], [-4.72, 8.77, 8.5], [-4.72, 14.73, 10.54], [-9.66, 10.24, 10.57], [-7.03, 10.3, 10.53], [-10.96, 12.32, 10.56], [-3.55, 7.88, 10.55], [-8.38, 12.35, 10.43], [-1.12, 7.95, 10.47], [-4.63, 10.3, 10.56], [-2.24, 10.18, 10.59], [-5.87, 12.59, 10.45], [0.22, 10.1, 10.56], [-3.35, 12.5, 10.58], [-5.96, 8.03, 10.6], [-9.79, 3.72, 10.49]], "top_of_the_easiest_route_A": [[-15.15, 4.38, 19.22], [-3.14, 3.22, 19.2], [-2.56, 0.69, 19.21], [-8.22, 4.76, 19.21], [-5.67, 4.04, 19.2], [-5.11, 1.44, 19.2], [-10.78, 5.44, 19.21], [-7.6, 2.21, 19.21], [-6.98, -0.37, 19.22], [-12.61, 3.62, 19.21], [-10.09, 2.89, 19.21], [-9.49, 0.32, 19.22], [-6.3, 6.56, 19.22], [5.71, 5.42, 19.2], [6.29, 2.88, 19.21], [0.62, 6.95, 19.21], [3.18, 6.23, 19.2], [3.74, 3.63, 19.2], [-1.93, 7.63, 19.21], [1.25, 4.4, 19.21], [1.86, 1.82, 19.22], [-3.76, 5.81, 19.21], [-1.25, 5.08, 19.21], [-0.64, 2.51, 19.22], [-12.62, 13.13, 19.22], [-0.62, 11.98, 19.2], [-0.04, 9.44, 19.21], [-5.7, 13.52, 19.21], [-3.14, 12.8, 19.2], [-2.58, 10.2, 19.2], [-8.25, 14.2, 19.21], [-5.07, 10.97, 19.21], [-4.46, 8.39, 19.22], [-10.09, 12.38, 19.21], [-7.57, 11.64, 19.21], [-6.96, 9.08, 19.22], [-2.05, 1.56, 21.5], [-12.31, 1.55, 21.6], [-13.63, 3.63, 21.5], [-8.44, -0.75, 21.44], [-9.72, 1.51, 21.48], [-11.02, 3.68, 21.46], [-5.84, -0.76, 21.48], [-7.1, 1.33, 21.5], [-8.45, 3.56, 21.46], [-3.31, -0.72, 21.46], [-4.51, 1.46, 21.6], [-5.96, 3.51, 21.6], [-7.22, 5.77, 21.48], [6.8, 3.75, 21.5], [-3.46, 3.74, 21.6], [-4.78, 5.82, 21.5], [0.41, 1.44, 21.44], [-0.87, 3.7, 21.48], [-2.17, 5.87, 21.46], [3.01, 1.43, 21.48], [1.75, 3.52, 21.5], [0.4, 5.75, 21.46], [5.54, 1.46, 21.46], [4.34, 3.64, 21.6], [2.89, 5.7, 21.6], [1.63, 7.96, 21.48], [0.48, 10.32, 21.5], [-9.78, 10.31, 21.6], [-11.1, 12.38, 21.5], [-5.91, 8.01, 21.44], [-7.19, 10.26, 21.48], [-8.49, 12.44, 21.46], [-3.31, 8.0, 21.48], [-4.57, 10.09, 21.5], [-5.92, 12.32, 21.46], [-0.78, 8.03, 21.46], [-1.98, 10.21, 21.6], [-3.43, 12.26, 21.6], [-4.69, 14.53, 21.48], [-1.04, 1.08, 12.83], [-4.24, 4.38, 12.81], [-3.57, 1.83, 12.83], [-9.22, 5.84, 12.84], [-6.72, 5.11, 12.76], [-6.14, 2.51, 12.81], [-5.48, 0.02, 12.82], [-8.68, 3.26, 13.01], [-8.05, 0.73, 12.8], [-7.38, -1.81, 12.82], [-11.17, 4.05, 12.83], [-10.57, 1.5, 12.81], [-6.32, 6.56, 14.95], [-3.18, 3.27, 14.96], [-2.54, 0.72, 14.94], [-8.21, 4.76, 14.96], [-5.7, 4.01, 14.91], [-5.06, 1.46, 14.96], [-10.75, 5.48, 14.93], [-7.58, 2.17, 14.98], [-6.96, -0.37, 14.94], [-12.65, 3.64, 14.94], [-10.14, 2.91, 14.98], [-9.5, 0.36, 14.94], [-1.06, 1.08, 17.1], [-4.21, 4.37, 17.11], [-3.59, 1.8, 17.12], [-9.28, 5.82, 17.09], [-6.74, 5.1, 17.1], [-6.12, 2.56, 17.12], [-5.49, -0.01, 17.09], [-8.65, 3.28, 17.09], [-8.02, 0.72, 17.11], [-13.7, 4.73, 17.1], [-11.17, 4.01, 17.09], [-10.54, 1.44, 17.11], [7.81, 3.28, 12.84], [4.6, 6.57, 12.84], [5.27, 4.02, 12.86], [-0.37, 8.04, 12.83], [2.12, 7.26, 12.83], [2.72, 4.7, 12.83], [3.39, 2.2, 12.82], [0.19, 5.44, 12.84], [0.81, 2.89, 12.81], [1.47, 0.37, 12.82], [-2.34, 6.24, 12.83], [-1.72, 3.66, 12.83], [2.52, 8.75, 14.94], [5.67, 5.47, 14.96], [6.31, 2.92, 14.96], [0.63, 6.92, 14.92], [3.16, 6.19, 14.96], [3.78, 3.64, 14.97], [-1.9, 7.66, 14.92], [1.25, 4.36, 14.94], [1.89, 1.82, 14.94], [-3.8, 5.83, 14.93], [-1.28, 5.1, 14.92], [-0.65, 2.54, 14.94], [7.79, 3.27, 17.1], [4.64, 6.56, 17.12], [5.26, 4.0, 17.12], [-0.43, 8.01, 17.08], [2.1, 7.29, 17.1], [2.72, 4.74, 17.12], [3.36, 2.17, 17.1], [0.2, 5.47, 17.08], [0.83, 2.91, 17.1], [-4.84, 6.92, 17.1], [-2.32, 6.19, 17.07], [-1.69, 3.64, 17.1], [1.49, 9.84, 12.81], [-1.71, 13.14, 12.82], [-1.04, 10.59, 12.83], [-6.71, 14.61, 12.83], [-4.2, 13.82, 12.82], [-3.6, 11.26, 12.83], [-2.94, 8.77, 12.82], [-6.14, 12.01, 12.84], [-5.51, 9.46, 12.81], [-4.85, 6.94, 12.81], [-8.67, 12.81, 12.83], [-8.05, 10.23, 12.82], [-3.8, 15.31, 14.94], [-0.65, 12.03, 14.96], [-0.01, 9.48, 14.94], [-5.69, 13.49, 14.91], [-3.16, 12.76, 14.95], [-2.54, 10.21, 14.96], [-8.22, 14.24, 14.92], [-5.07, 10.94, 14.93], [-4.43, 8.39, 14.94], [-10.12, 12.4, 14.94], [-7.6, 11.67, 14.92], [-6.97, 9.12, 14.94], [1.46, 9.83, 17.1], [-1.69, 13.12, 17.11], [-1.06, 10.56, 17.12], [-6.75, 14.58, 17.08], [-4.22, 13.85, 17.1], [-3.6, 11.31, 17.11], [-2.96, 8.74, 17.1], [-6.12, 12.04, 17.08], [-5.49, 9.48, 17.1], [-11.17, 13.49, 17.1], [-8.64, 12.76, 17.07], [-8.01, 10.21, 17.1], [-0.83, 0.67, 0.18], [-10.97, 0.7, 0.22], [-12.24, 2.92, 0.24], [-7.16, -1.48, 0.17], [-8.46, 0.68, 0.17], [-9.73, 2.88, 0.19], [-10.94, 5.08, 0.19], [-5.88, 0.68, 0.22], [-7.2, 2.83, 0.23], [-8.43, 5.04, 0.19], [-3.33, 0.68, 0.23], [-4.64, 2.88, 0.27], [-5.92, 5.05, 0.22], [-14.75, 4.31, 2.26], [-9.7, -0.08, 2.26], [-10.98, 2.12, 2.28], [-12.23, 4.33, 2.27], [-7.18, -0.07, 2.25], [-8.46, 2.11, 2.26], [-9.7, 4.31, 2.26], [-4.63, -0.07, 2.27], [-5.92, 2.11, 2.28], [-7.17, 4.3, 2.26], [-2.1, -0.08, 2.27], [-3.37, 2.12, 2.29], [-4.64, 4.32, 2.28], [-10.97, 3.56, 4.33], [-5.91, -0.82, 4.33], [-7.18, 1.35, 4.31], [-8.44, 3.55, 4.31], [-3.38, -0.83, 4.32], [-4.65, 1.36, 4.34], [-5.9, 3.55, 4.31], [-7.16, 5.74, 4.32], [-2.12, 1.36, 4.34], [-12.23, 1.37, 4.35], [-13.49, 3.56, 4.34], [-8.44, -0.84, 4.31], [-9.71, 1.36, 4.33], [-9.7, 2.82, 6.38], [-10.99, 5.02, 6.36], [-5.93, 0.61, 6.4], [-7.17, 2.78, 6.34], [-8.42, 5.0, 6.37], [-3.4, 0.61, 6.39], [-4.65, 2.8, 6.4], [-5.85, 5.01, 6.32], [-0.86, 0.6, 6.4], [-10.96, 0.61, 6.4], [-12.22, 2.81, 6.4], [-7.17, -1.6, 6.4], [-8.45, 0.57, 6.36], [-8.42, 1.98, 8.36], [-9.7, 4.38, 8.37], [-4.69, -0.16, 8.44], [-5.92, 2.04, 8.47], [-7.06, 4.25, 8.28], [-2.16, -0.14, 8.44], [-3.41, 2.03, 8.48], [-4.58, 4.24, 8.45], [-14.76, 4.26, 8.48], [-9.72, -0.2, 8.46], [-10.92, 2.04, 8.45], [-12.24, 4.26, 8.45], [-7.18, -0.19, 8.47], [-12.22, 1.24, 10.58], [-9.65, 1.16, 10.5], [-13.59, 3.48, 10.57], [-5.91, -1.08, 10.56], [-11.09, 3.38, 10.44], [-3.48, -1.0, 10.44], [-4.63, 1.2, 10.57], [-7.02, 1.16, 10.53], [-2.19, 1.28, 10.56], [-5.64, 3.45, 10.53], [-8.43, -0.92, 10.58], [8.01, 2.86, 0.18], [-2.12, 2.9, 0.22], [-3.39, 5.12, 0.23], [1.68, 0.71, 0.18], [0.39, 2.87, 0.17], [-0.87, 5.08, 0.19], [-2.09, 7.28, 0.19], [2.96, 2.87, 0.22], [1.65, 5.02, 0.23], [0.43, 7.23, 0.19], [5.52, 2.86, 0.24], [4.21, 5.06, 0.28], [2.93, 7.24, 0.22], [-5.9, 6.5, 2.25], [-0.86, 2.11, 2.26], [-2.12, 4.32, 2.27], [-3.37, 6.53, 2.26], [1.66, 2.13, 2.26], [0.39, 4.3, 2.26], [-0.84, 6.5, 2.26], [4.21, 2.12, 2.28], [2.94, 4.3, 2.3], [1.68, 6.48, 2.27], [6.75, 2.1, 2.27], [5.48, 4.3, 2.3], [4.21, 6.5, 2.3], [-2.11, 5.76, 4.32], [2.92, 1.38, 4.32], [1.66, 3.55, 4.34], [0.42, 5.74, 4.32], [5.47, 1.36, 4.34], [4.2, 3.55, 4.36], [2.95, 5.74, 4.35], [1.69, 7.92, 4.32], [6.74, 3.53, 4.35], [-3.38, 3.56, 4.34], [-4.62, 5.76, 4.3], [0.4, 1.36, 4.33], [-0.86, 3.55, 4.32], [-0.85, 4.99, 6.36], [-2.11, 7.2, 6.37], [2.92, 2.81, 6.4], [1.68, 5.0, 6.39], [0.42, 7.18, 6.36], [5.48, 2.77, 6.44], [4.22, 4.97, 6.42], [2.97, 7.17, 6.4], [8.0, 2.77, 6.42], [-2.13, 2.78, 6.4], [-3.36, 5.0, 6.38], [1.66, 0.63, 6.4], [0.39, 2.8, 6.4], [0.41, 4.26, 8.43], [-0.86, 6.43, 8.38], [4.12, 2.1, 8.45], [2.92, 4.28, 8.48], [1.69, 6.46, 8.42], [7.49, 1.71, 9.75], [5.45, 4.18, 8.51], [4.22, 6.42, 8.48], [-5.79, 6.42, 8.39], [-0.88, 2.03, 8.49], [-2.09, 4.2, 8.43], [-3.34, 6.43, 8.46], [1.62, 2.08, 8.49], [1.55, 7.99, 10.51], [-3.24, 3.44, 10.58], [-0.72, 3.51, 10.53], [-4.73, 5.64, 10.54], [2.77, 1.24, 10.56], [-2.09, 5.57, 10.46], [5.14, 1.39, 10.5], [1.7, 3.59, 10.55], [4.09, 3.58, 10.59], [0.42, 5.79, 10.41], [6.58, 3.61, 10.66], [2.89, 5.82, 10.56], [0.35, 1.32, 10.59], [1.7, 9.43, 0.18], [-8.44, 9.46, 0.22], [-9.71, 11.68, 0.24], [-4.64, 7.28, 0.17], [-5.93, 9.43, 0.18], [-7.2, 11.64, 0.19], [-8.41, 13.84, 0.19], [-3.36, 9.44, 0.22], [-4.68, 11.59, 0.23], [-5.9, 13.79, 0.19], [-0.8, 9.44, 0.23], [-2.11, 11.63, 0.28], [-3.39, 13.81, 0.22], [-12.21, 13.06, 2.25], [-7.18, 8.67, 2.26], [-8.44, 10.88, 2.28], [-9.7, 13.09, 2.27], [-4.65, 8.7, 2.26], [-5.93, 10.87, 2.27], [-7.17, 13.06, 2.26], [-2.1, 8.7, 2.27], [-3.39, 10.88, 2.3], [-4.64, 13.06, 2.27], [0.44, 8.68, 2.26], [-0.84, 10.88, 2.3], [-2.12, 13.08, 2.3], [-8.44, 12.31, 4.33], [-3.37, 7.96, 4.32], [-4.66, 10.12, 4.34], [-5.91, 12.31, 4.32], [-0.84, 7.94, 4.32], [-2.12, 10.13, 4.35], [-3.38, 12.32, 4.35], [-4.64, 14.5, 4.33], [0.42, 10.12, 4.34], [-9.7, 10.11, 4.35], [-10.95, 12.31, 4.34], [-5.91, 7.93, 4.32], [-7.18, 10.1, 4.33], [-7.18, 11.53, 6.37], [-8.45, 13.74, 6.38], [-3.4, 9.39, 6.41], [-4.66, 11.56, 6.39], [-5.91, 13.75, 6.37], [-0.86, 9.38, 6.39], [-2.12, 11.57, 6.42], [-3.37, 13.76, 6.4], [1.68, 9.35, 6.39], [-8.44, 9.32, 6.42], [-9.69, 11.54, 6.4], [-4.61, 7.2, 6.37], [-5.93, 9.34, 6.41], [-5.91, 10.78, 8.43], [-7.18, 12.95, 8.38], [-2.18, 8.65, 8.45], [-3.39, 10.84, 8.48], [-4.62, 13.03, 8.42], [0.36, 8.62, 8.44], [-0.88, 10.81, 8.48], [-2.08, 13.02, 8.49], [-12.23, 12.98, 8.48], [-7.22, 8.49, 8.51], [-8.42, 10.71, 8.45], [-9.69, 12.94, 8.46], [-4.68, 8.62, 8.5], [-4.76, 14.52, 10.5], [-9.71, 10.07, 10.58], [-7.04, 10.01, 10.52], [-10.99, 12.22, 10.56], [-3.49, 7.76, 10.56], [-8.35, 12.08, 10.47], [-1.04, 7.81, 10.45], [-4.59, 10.09, 10.54], [-2.19, 10.04, 10.58], [-5.84, 12.28, 10.4], [0.28, 10.02, 10.56], [-3.38, 12.34, 10.55], [-5.99, 7.8, 10.59], [-8.31, 3.6, 10.56]]}, "run_times": ["search for forms and paths on the learned potential PET-MAD, 8 runs (107 to 417 atoms): 2 to 3,245 s each on 8 vCPUs (AMD EPYC, Intel Xeon).", "search for forms and paths on the learned potential PET-MAD, 2 runs (416 to 418 atoms): 6,340 to 7,934 s each on 60 vCPUs (AMD EPYC, Intel Xeon).", "force constants on the learned potential PET-MAD, from which DFT's optimiser starts, 12 runs (416 to 417 atoms): 71 to 204 s each on 32 vCPUs (AMD EPYC, Intel Xeon).", "r²SCAN relaxations of forms, paths and saddles in the DFT code, 13 runs (416 to 417 atoms): 23 to 169 s each on one H100.", "search for forms and paths on the learned potential PET-MAD, 5 runs (416 to 417 atoms): 2 to 180 s each on 32 vCPUs (AMD EPYC, Intel Xeon).", "r²SCAN single point, with a search for lower electronic states, in the DFT code, 12 runs (107 to 417 atoms): 34 to 313 s each on one H100.", "PBEsol stresses of the perfect crystal, for its lattice, in the DFT code (1 atoms): 4 s on 16 vCPUs (AMD EPYC).", "PBEsol single point, with a search for lower electronic states, in the DFT code, 5 runs (416 to 417 atoms): 71 to 81 s each on one H100.", "RPBE stresses of the perfect crystal, for its lattice, in the DFT code (1 atoms): 5 s on 16 vCPUs (AMD EPYC).", "RPBE single point, with a search for lower electronic states, in the DFT code, 5 runs (416 to 417 atoms): 89 to 99 s each on one H100.", "r²SCAN relaxations of forms, paths and saddles in the DFT code, 4 runs (107 to 108 atoms): 221 to 514 s each on 8 vCPUs (AMD EPYC 9755).", "PBEsol single point, with a search for lower electronic states, in the DFT code, 4 runs (107 to 108 atoms): 311 to 878 s each on 8 vCPUs (AMD EPYC, AMD EPYC 9755).", "RPBE single point, with a search for lower electronic states, in the DFT code, 4 runs (107 to 108 atoms): 339 to 673 s each on 8 vCPUs (AMD EPYC, AMD EPYC 9755).", "r²SCAN single point, with a search for lower electronic states, in the DFT code (108 atoms): 371 s on 16 vCPUs (AMD EPYC)."]}